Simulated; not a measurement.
{"formula": "Pd3V4Te16", "space_group": "C2/m", "property": "band gap", "method": {"name": "HSE06, without phonons or spin–orbit coupling", "program": "dft", "known_error": "In our tests HSE06 left no gap in two magnets that are measured to have one of about 1 eV or more."}, "notes": ["The calculation keeps the crystal's symmetry, so it could miss a gap that needs orbitals or charges to order, or atoms to pair.", "The remaining notes are on the crystal's structure and ground state.", "r²SCAN+rVV10 can give a metal moments that are too large, or that the real one lacks, and can choose the wrong order."], "values": {"band_gap_eV": 0.0}, "structure": {"cell": {"a": 20.961, "b": 3.793, "c": 17.522, "beta": 120.49}, "sites": [["Pd", "2a", 0, 0, 0], ["Pd", "4i", 0.1694, 0, 0.7003], ["V", "4i", 0.2919, 0, 0.4182], ["V", "4i", 0.4173, 0, 0.1504], ["Te", "4i", 0.0209, 0, 0.2645], ["Te", "4i", 0.1035, 0, 0.5218], ["Te", "4i", 0.1224, 0, 0.9856], ["Te", "4i", 0.1884, 0, 0.8665], ["Te", "4i", 0.2236, 0, 0.2477], ["Te", "4i", 0.305, 0, 0.5865], ["Te", "4i", 0.4302, 0, 0.3174], ["Te", "4i", 0.4603, 0, 0.8757]], "relaxed_in": "r²SCAN+rVV10", "starting_structure": "a guess, made by putting other elements into another crystal's structure, and relaxing or resizing it with learned potentials"}, "ground_state": {"method": "r²SCAN+rVV10", "program": "dft", "energy_above_hull_meV_per_atom": 86, "band_gap_eV": 0.0, "band_gap_with_spin_orbit_eV": 0.0, "magnetic_order": "ferrimagnetic", "kind_of_order_is_decided_in_this_method": false}, "notes_on_the_results": {"notes": ["Neither spin has a gap at the Fermi level in HSE06."]}, "run_times": {"this_property": ["HSE06 single point with band energies, 2 runs (23 atoms, 24 k-points, bands at 9 k-points, spin-polarised): 4.3 to 6.8 min each on 32 vCPUs (Intel Xeon).", "PBEsol+U single point, 8 runs (23 atoms, 5 k-points, spin-polarised): 19 to 44 s each on 4 vCPUs (Intel Xeon), summing to 4.0 min.", "PBEsol+U search for the lowest filling of the orbitals (23 atoms, 5 k-points, spin-polarised, light settings): 4.8 min on 4 vCPUs (Intel Xeon).", "Together these used 6.5 vCPU-hours."]}}